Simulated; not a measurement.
{"step": "SiH3N(CH3)2* → N(CH3)2* + SiH3*", "covered_by": "Br*, 10 in the cell, or 6.5 a nm²", "face": "NbSi₂(10-12)", "about": "Part of a network of reactions for the thermal atomic layer deposition of NbSi2 on itself. The slab was cut from the crystal at rev-vdW-DF2's lattice (a = 4.810, c = 6.607 Å), and is 7.6 Å thick, with its lowest 52% of atoms held and Si outermost. In rev-vdW-DF2 it had the lowest surface energy, by only 1 to 3%, of 24 endings of 6 low-index faces that aren't polar, each in its smallest cell, at chemical potentials midway between those of the film's equilibria with its two neighbouring solids. In rev-vdW-DF2's tests of this slab with Cl, CO and an adatom, a finer k-mesh than the energies' moved an energy of adsorption by up to 0.006 eV (0.5%), a wider cell (where the site was the same) by 0.01 eV (1.0%), and more held layers by 0.03 eV (2.5%), where the percentages are of those energies' mean size.", "method": "Plane-wave PAW DFT in our DFT code. rev-vdW-DF2 made the structures and vibrations, from starts that learned potentials proposed, and r²SCAN+rVV10, optB88-vdW and RPBE are single points on those structures. optB88-vdW is close kin to rev-vdW-DF2, so their agreement shows little. RPBE has no dispersion, so it binds large fragments too weakly, to the slab and to each other. A star marks what is adsorbed. Energies are electronic, with no zero-point energy unless they say so. PET-MAD ran with D3 dispersion. The slab is Nb27Si60, with its lowest 45 atoms held, in a cell of 1.53 nm² by 25 Å, with a dipole correction. Its k-mesh is 2×2 shifted for structures and 3×3 shifted for energies, which are extrapolated from a Gaussian smearing of 0.2 eV. Each energy had a search for lower electronic states. rev-vdW-DF2's also tested for a magnet, and the other methods have spin only where it found one. In a bond or a structure the slab's atoms are marked (s) and the layer's (l), and z is from the slab's highest atom under the layer alone. Atoms count as bonded within 1.22 times the sum of their covalent radii plus 0.1 Å, and hollows of different stacking aren't told apart. Wavenumbers are with the slab held still, so by the reduced mass the stretch of a bond to one of its atoms is too low, by up to about half where that atom is much the lighter. The layer is held still too, so the stretch of a heavy atom's bond to one of its light atoms can be several times too low. The layer's copies are spectators, and whatever the equation names is added to them. Every structure has that same count, which stay whole on the slab but are arranged anew, and its energy is taken against the layer alone, as its own search arranged it, which needn't be the lowest way. What is added can squeeze the spectators into the rest of a small cell, which can cost more than on a wide face at this coverage. Only a metal atom that is added, bare or in a complex, may bond to spectators, and not if one of its ligands is their like. Any other bond to one counts as another species, and so as another step. Whether such a layer would form, or last at a process's temperature, isn't tested here. Each reactant and product is at its lowest found, in a cell of its own with the whole layer. But SiH3N(CH3)2* was sought by landing the free molecule, so a lower form may lie behind a barrier. A path may pass through such a form, and the values still count from the given one.", "the_layer_alone_in_rev-vdW-DF2": {"copies_by_their_bonds": {"Br to 1 Nb and 1 Si": 6, "Br to 1 Si": 3, "Br to 1 Nb and 2 Si": 1}, "it_rebuilds_the_face": "It moves atoms of the slab by up to about 1.2 Å."}, "search": "The learned potential PET-MAD began 18 scans and 40 guesses with the bonds half made, tried tops in 64 further arrangements of the spectators, and refined the lowest. DFT tried 4 of its lowest paths, and a lower one may exist. Moves between sites, of the spectators too, are taken to be faster than the step.", "known_errors": ["Against 15 barriers of small molecules on Ru, Rh, Ir and NiAl, derived from measurements (three are those of functionals that match molecular beams, one of them RPBE), the mean absolute error was 0.41 eV (46% of the mean size) in rev-vdW-DF2, 0.50 (55%) in r²SCAN+rVV10, 0.35 (39%) in optB88-vdW and 0.16 (18%) in RPBE. On average rev-vdW-DF2 put the 7 from the gas 0.56 eV (77%) too low, the 5 splittings on the surface 0.29 eV (31%) too low and the 3 recombinations 0.28 eV (22%) too high. In rev-vdW-DF2, 29 differences between them of over 0.2 eV (0.87 on average) were 58% off, and 86% had the right sign. So rev-vdW-DF2 missed our pass mark (0.2 eV and 25%, with differences under 50% off and 85% right in sign). RPBE met it. Trends between faces are barely tested. No measured case had a halogen, a precursor or a large ligand, or was on Mo or a silicide.", "That check is of clean faces. Among spectators only two values were checked, water's binding among O on Ru and CO's barrier to burning among O on Rh (with 0.44 of a layer, against the measured 0.5), and the mean absolute error was 0.18 eV (20% of the mean size) in rev-vdW-DF2, 0.33 (37%) in r²SCAN+rVV10, 0.18 (21%) in optB88-vdW and 0.27 (30%) in RPBE. These are too few for a pass.", "A lower arrangement may exist. A fragment that is no step's reactant has seldom had such a start.", "Of 161 random states and tops on covered faces, a search twice as long from another seed found one lower by over 0.1 eV for 29 (18%), by 1.12 eV at most, and only a higher one for 25. It found one for 1 of the 2 that had none.", "In 14 random cases with no spin in the narrower cells, VASP's r²SCAN+rVV10 gave the saddles' heights over their two ends within 0.008 eV of this program's on average (1.0% of their mean size), and 0.04 eV at worst."], "outcome": "The top is a saddle that was converged on DFT's forces, with a negative curvature along its mode. DFT relaxations from its two sides gave the structures before and after it. Those could stop at 0.05 eV/Å, so either may be a shelf and no true minimum.", "top_above_the_reactants_eV": {"clean": {"rev-vdW-DF2": 0.31, "r²SCAN+rVV10": 0.38, "optB88-vdW": 0.31, "RPBE": 0.35}}, "top_above_the_free_molecule_eV": {"clean": {"rev-vdW-DF2": -1.4, "r²SCAN+rVV10": -1.45, "optB88-vdW": -1.21, "RPBE": -0.21}}, "entrance": {"about": "A rough estimate of what it costs to get through the layer. PET-MAD pressed the molecule through the layer onto the slab and lifted it off in several ways, and DFT relaxed only the highest point of the lowest one or two, with the height of its centre held and springs that keep its bonds from stretching far, which can raise it. A point whose layer then moved by over 0.8 Å is passed over, so the easiest way in may be lower. It lay 2.4 Å from the slab. That is no saddle, it includes any rearranging of the layer, and the factor has no entropy. In rev-vdW-DF2 it takes 1.2 eV/Å to hold it there, so it's on a steep slope, and the top lies elsewhere.", "above_the_free_molecule_eV": {"r²SCAN+rVV10": 0.55, "optB88-vdW": 0.55, "RPBE": 1.74, "signs": "agree"}, "°C": [200, 300, 400], "log10_Boltzmann_factor": {"rev-vdW-DF2": [-6.3, -5.2, -4.5], "r²SCAN+rVV10": [-5.9, -4.9, -4.1], "optB88-vdW": [-5.9, -4.8, -4.1], "RPBE": [-18.5, -15.3, -13.0], "range": [12.6, 10.5, 8.9], "range_without_RPBE": [0.4, 0.4, 0.4]}}, "rates": {"about": "By transition-state theory, at kT/h over the highest in free energy of the top and the two sides, with no tunnelling, diffusion or count of equivalent paths. Where two fragments meet, a constant is per site, and is to be multiplied by both coverages. The adsorbate's atoms vibrate harmonically on a rigid slab, with imaginary modes and those under 50 cm⁻¹ raised to that, which understates the entropy of what is loosely bound. They leave out the layer's own vibrations and the entropy of its arrangements. The products apart have no energy here, so no rise to them is counted.", "°C": [200, 300, 400]}, "in_rev-vdW-DF2": {"apart": {"SiH3N(CH3)2*": "it lies clear of the slab", "SiH3*": "Si to 2 Nb and 1 Si; H to 1 Nb"}, "along_the_path": {"before": {"eV_against_the_top_on_the_structures_mesh": -0.91, "parting_N5–Si10_Å": 1.87, "bonded": "N to 1 Si; Si to 2 Nb and 1 Si; H to 1 Nb (×2)"}, "top": {"eV_against_the_top_on_the_structures_mesh": 0.0, "parting_N5–Si10_Å": 2.8, "bonded": "N to 1 Si; Si to 2 Nb and 3 Si; H to 1 Nb (×2)"}, "after": {"eV_against_the_top_on_the_structures_mesh": -0.05, "parting_N5–Si10_Å": 3.16, "bonded": "N to 1 Si; Si to 2 Nb and 2 Si; H to 1 Nb (×2)"}}, "at_the_top": {"bonds_to_the_slab_Å": {"N5–Si(s)": [1.77], "Si10–Nb(s)": [2.52, 2.6], "Si10–Si(s)": [2.62, 2.75, 2.8], "H12–Nb(s)": [1.87], "H13–Nb(s)": [1.86]}, "own_bonds_Å": {"C1–N5": 1.45, "N5–C6": 1.46, "Si10–H11": 1.49, "Si10–H12": 1.81, "Si10–H13": 1.73}, "bader_charge_e": -0.99, "bader_charges_e": {"C1": 0.34, "N5": -1.42, "C6": 0.32, "Si10": 1.19}, "work_function_eV": {"the_layer_alone": 4.99, "with_it": 5.05}, "wavenumbers_cm-1": "110i 128 171 182 222 242 268 289 313 320 369 505 535 586 660 718 820 946 965 1036 1061 1098 1144 1226 1388 1406 1411 1421 1431 1451 1545 1558 2176 2891 2910 2938 2973 3014 3068", "to_the_nearest_spectators_Å": ["H2–Br(l) 2.53", "H8–Br(l) 2.71", "H9–Br(l) 3.04"]}}, "notes": ["SiH3N(CH3)2* is bound differently on the clean face (N to 1 Si; Si to 2 Nb and 1 Si; H to 1 Nb (×2)), so the two faces' values are of unlike states.", "In RPBE the reactant lies above the free molecule at this structure, so barriers and rates from that state mean little there."], "doubts": ["Some of these results are doubtful; see the notes after them."], "notes_on_the_results": {"doubts": ["SiH3N(CH3)2*, with the layer, moves an atom of the slab by about 1.2 Å, so it doesn't simply lie on the face as that was cut.", "In rev-vdW-DF2 2 of 3 starts of SiH3N(CH3)2* on the clean face didn't stay as they were. The lowest of those became SiH2N(CH3)2* + H*, 0.33 eV below the given state, which may be short-lived.", "On PET-MAD 14 of 112 starts of SiH3N(CH3)2* on the clean face broke up, so it may split as it lands. Its state is only the lowest that stayed whole.", "SiH3*, with the layer, moves an atom of the slab by about 1.22 Å, so it doesn't simply lie on the face as that was cut.", "The top, with the layer, moves an atom of the slab by about 0.93 Å, so it doesn't simply lie on the face as that was cut."]}, "run_times": ["a search for a fragment's layers with the learned potential PET-MAD (109 atoms): 3,248 s on 16 vCPUs (AMD EPYC).", "anneals by molecular dynamics, and relaxations with a learned potential, and not DFT (97 atoms): 101 s on one shared H100.", "relaxations with a learned potential, and not DFT (97 atoms): 2 s on one shared H100.", "rev-vdW-DF2 relaxation of a slab in our DFT code, 5 runs (97 atoms): 84 to 217 s each on 16 vCPUs (AMD EPYC, Intel Xeon).", "rev-vdW-DF2 single point on a slab in our DFT code, with a search for lower electronic states, 3 runs (97 to 110 atoms): 35 to 376 s each on 16 vCPUs (AMD EPYC, Intel Xeon).", "a search for a fragment's poses with the learned potential PET-MAD (100 atoms): 944 s on 16 vCPUs (AMD EPYC).", "a search for a step's saddles with the learned potential PET-MAD, 2 runs (100 to 110 atoms): 413 to 868 s each on 16 vCPUs (AMD EPYC).", "a search for a fragment's poses among spectators with the learned potential PET-MAD (110 atoms): 1,989 s on 16 vCPUs (AMD EPYC).", "rev-vdW-DF2 search for a saddle and its ends in our DFT code, with the learned potential PET-MAD choosing the steps, 2 runs (110 atoms): 4,273 to 9,207 s each on 16 vCPUs (Intel Xeon).", "r²SCAN+rVV10 single point on a slab in our DFT code, with a search for lower electronic states, 2 runs (97 to 110 atoms): 182 to 276 s each on 16 vCPUs (AMD EPYC, Intel Xeon).", "optB88-vdW single point on a slab in our DFT code, with a search for lower electronic states, 2 runs (97 to 110 atoms): 50 to 266 s each on 16 vCPUs (AMD EPYC, Intel Xeon).", "RPBE single point on a slab in our DFT code, with a search for lower electronic states, 2 runs (97 to 110 atoms): 42 to 71 s each on 16 vCPUs (AMD EPYC, Intel Xeon).", "rev-vdW-DF2 relaxation of a held top in our DFT code, with the learned potential PET-MAD choosing the steps (110 atoms): 143 s on 16 vCPUs (Intel Xeon).", "rev-vdW-DF2 force constants of an adsorbate by finite differences in our DFT code, 3 runs (110 atoms): 501 to 1,812 s each on 16 vCPUs (Intel Xeon)."]}